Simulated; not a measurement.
{"material": "Al₀.₈₁₂₅Ga₀.₁₈₇₅As/Ge on Ge(110)", "family": "junctions between semiconductors of different families", "design": {"substrate": "Ge", "face": "110", "first": "Al0.8125Ga0.1875As", "second": "Ge"}, "junction": "Al₀.₈₁₂₅Ga₀.₁₈₇₅As/Ge on Ge(110)", "substrate": "Ge", "face": "110", "method": "VASP. Each layer is strained to the substrate's lattice and relaxed in r²SCAN+rVV10. Its band edges are HSE06's, plus the shift that spin–orbit coupling gives the valence edge in r²SCAN. A superlattice of the two, relaxed in r²SCAN, lines them up. An alloy's conduction edge is the centre of its lowest unfolded valley. Its valence edge comes from the centre of its cell's three top levels, split again by the standard three-band formula, with its parents' calculated splitting under this strain and the cell's own strength of spin–orbit coupling.", "check_against_measurements": {"summary": "Against 14 measured junctions between families, the barrier for holes missed by 0.38 eV on average and by up to 0.75. Ten have germanium or its tin alloy as one side, six of them from one laboratory, and all ten steps came out too large in size. Only two join a III–V to a II–VI, and both came out about 0.2 eV too small. The other two, with silicon and copper chloride, came out 0.6 eV too small, and silicon-rich layers were left out of these rules after that was seen. Ten were measured on (001), where the offset depends on the interface's make-up, and all were calculated on (110). Barriers for electrons missed by 0.34 on average, their changes were no better than predicting none, and the gaps weren't scored.", "properties": {"barrier for holes": {"bar": "missed, with values 0.38 eV off on average against a bar of 0.34, though its error in a change is 0.17 where predicting no change has 0.49", "least_change_taken_as_resolved": "0.65 eV"}}, "failed": {"barrier for electrons": "an error in a change of 0.34 eV, against a bar of 0.17 and 0.33 for predicting no change"}}, "limits": "The atoms are at rest and the interfaces abrupt. Each layer is taken as coherent and uniform, whether or not it could be grown so. This method's gaps are mostly too small, by up to about 0.3 eV in cubic III–V compounds, 0.5 in cubic II–VI ones and 0.9 in ZnO, so it can close a narrow gap that is really open. Real interfaces between families mix and dope each other, which is left out. Against the centre of the top levels in cells of 256 atoms, in r²SCAN without spin–orbit coupling, an alloy's valence edge was mostly within 0.04 eV, but up to 0.12 too low in alloys of very unlike anions, whose highest, partly localised level lay up to 0.18 above it. The small cell also mixes the valleys, so the conduction edge can lie 0.3 eV above the cell's lowest level, and is then uncertain by about 0.1.", "definition": "A barrier is the step in energy that a carrier meets in passing from the first layer into the second, as the mean of the superlattice's two interfaces. For electrons it is the second layer's conduction edge less the first's, and for holes the first layer's valence edge less the second's.", "barriers_eV": {"HSE06": {"electrons": -0.112, "holes": -1.129}, "HSE06 with spin–orbit coupling": {"electrons": -0.112, "holes": -1.131}}, "alignment_as_calculated": "of type I, with both carriers in the second layer, though its smaller barrier is near enough to zero for the method's error to change the type", "first_layer": {"material": "Al0.8125Ga0.1875As", "cell": "one special quasirandom structure of 32 atoms", "unstrained_a_by_Vegards_law_A": 5.663, "mean_strain_in_plane_percent": -0.23, "strain_along_growth_axis_percent": 0.16, "mean_tensile_stress_in_plane_GPa": -0.4, "mean_bond_lengths_A": {"Al–As": 2.449, "Ga–As": 2.452}, "band_gap_eV": {"HSE06": 2.054, "HSE06 with spin–orbit coupling": 1.959}, "HSE06_valleys_above_conduction_edge_eV": {"X": [0.02, 0.02, 0.0], "Δ": [0.13, 0.13, 0.12], "Γ": [0.53], "L": [0.62, 0.62, 0.58, 0.58]}, "splitting_of_top_two_valence_bands_from_its_parents_under_this_strain_eV": 0.02, "small_cells_own_highest_level_above_the_valence_edge_eV": -0.001, "structure_before_relaxing": {"cell_A": [[7.99, 0.0, 0.0], [0.0, 11.3, 0.0], [0.0, 0.0, 8.02]], "symbols": ["Al", "As", "Al", "As", "Al", "As", "Al", "As", "Al", "As", "Al", "As", "Al", "As", "Al", "As", "Al", "As", "Al", "As", "Ga", "As", "Ga", "As", "Al", "As", "Al", "As", "Ga", "As", "Al", "As"], "positions_A": [[0.0, 0.0, 1.002], [0.0, 1.412, 3.007], [1.998, 2.825, 3.007], [1.998, 4.238, 1.002], [0.0, 0.0, 5.012], [0.0, 1.412, 7.017], [1.998, 2.825, 7.017], [1.998, 4.238, 5.012], [0.0, 5.65, 1.002], [0.0, 7.062, 3.007], [1.998, 8.475, 3.007], [1.998, 9.888, 1.002], [0.0, 5.65, 5.012], [0.0, 7.062, 7.017], [1.998, 8.475, 7.017], [1.998, 9.888, 5.012], [3.995, 0.0, 1.002], [3.995, 1.412, 3.007], [5.993, 2.825, 3.007], [5.993, 4.238, 1.002], [3.995, 0.0, 5.012], [3.995, 1.412, 7.017], [5.993, 2.825, 7.017], [5.993, 4.238, 5.012], [3.995, 5.65, 1.002], [3.995, 7.062, 3.007], [5.993, 8.475, 3.007], [5.993, 9.888, 1.002], [3.995, 5.65, 5.012], [3.995, 7.062, 7.017], [5.993, 8.475, 7.017], [5.993, 9.888, 5.012]]}, "structure_after_relaxing": {"cell_A": [[7.99, 0.0, 0.0], [0.0, 11.3, 0.0], [0.0, 0.0, 8.021]], "symbols": ["Al", "As", "Al", "As", "Al", "As", "Al", "As", "Al", "As", "Al", "As", "Al", "As", "Al", "As", "Al", "As", "Al", "As", "Ga", "As", "Ga", "As", "Al", "As", "Al", "As", "Ga", "As", "Al", "As"], "positions_A": [[-0.001, 0.002, 1.003], [0.0, 1.413, 3.009], [1.998, 2.826, 3.009], [1.998, 4.235, 1.003], [-0.002, 0.005, 5.013], [0.002, 1.411, 7.018], [1.998, 2.83, 7.018], [1.995, 4.236, 5.013], [0.001, 5.651, 1.001], [-0.001, 7.061, 3.009], [1.998, 8.476, 3.009], [1.998, 9.886, 1.002], [0.001, 5.654, 5.015], [0.0, 7.063, 7.019], [1.999, 8.476, 7.018], [1.995, 9.887, 5.014], [3.997, -0.001, 1.004], [3.995, 1.412, 3.006], [5.992, 2.823, 3.008], [5.992, 4.236, 1.005], [3.996, 0.002, 5.013], [3.992, 1.411, 7.021], [5.991, 2.826, 7.017], [5.996, 4.236, 5.011], [3.995, 5.648, 1.001], [3.996, 7.061, 3.006], [5.992, 8.476, 3.009], [5.992, 9.884, 1.003], [3.995, 5.65, 5.015], [3.995, 7.063, 7.021], [5.992, 8.476, 7.018], [5.995, 9.885, 5.014]]}}, "second_layer": {"material": "Ge", "cell": "four atoms", "unstrained_a_by_Vegards_law_A": 5.65, "mean_strain_in_plane_percent": 0.0, "strain_along_growth_axis_percent": -0.0, "mean_tensile_stress_in_plane_GPa": -0.1, "mean_bond_lengths_A": {"Ge–Ge": 2.447}, "band_gap_eV": {"HSE06": 0.812, "HSE06 with spin–orbit coupling": 0.716}, "HSE06_valleys_above_conduction_edge_eV": {"L": [-0.0, -0.0, 0.0, 0.0], "Γ": [0.09], "Δ": [0.24, 0.24, 0.24], "X": [0.44, 0.44, 0.44]}, "r2SCAN_splitting_of_top_two_valence_bands_eV": 0.0, "structure_before_relaxing": {"cell_A": [[3.995, 0.0, 0.0], [0.0, 5.65, 0.0], [0.0, 0.0, 3.995]], "symbols": ["Ge", "Ge", "Ge", "Ge"], "positions_A": [[0.0, 0.0, 0.999], [0.0, 1.412, 2.996], [1.998, 2.825, 2.996], [1.998, 4.238, 0.999]]}, "structure_after_relaxing": {"cell_A": [[3.995, 0.0, 0.0], [0.0, 5.65, 0.0], [0.0, 0.0, 3.995]], "symbols": ["Ge", "Ge", "Ge", "Ge"], "positions_A": [[0.0, 0.0, 0.999], [0.0, 1.412, 2.996], [1.998, 2.825, 2.996], [1.998, 4.238, 0.999]]}}, "superlattice_before_relaxing": {"cell_A": [[7.99, 0.0, 0.0], [0.0, 11.3, 0.0], [0.0, 0.0, 32.024]], "symbols": ["Al", "As", "Al", "As", "Al", "As", "Al", "As", "Al", "As", "Al", "As", "Al", "As", "Al", "As", "Al", "As", "Al", "As", "Ga", "As", "Ga", "As", "Al", "As", "Al", "As", "Ga", "As", "Al", "As", "Al", "As", "Al", "As", "Al", "As", "Al", "As", "Al", "As", "Al", "As", "Al", "As", "Al", "As", "Al", "As", "Al", "As", "Ga", "As", "Ga", "As", "Al", "As", "Al", "As", "Ga", "As", "Al", "As", "Ge", "Ge", "Ge", "Ge", "Ge", "Ge", "Ge", "Ge", "Ge", "Ge", "Ge", "Ge", "Ge", "Ge", "Ge", "Ge", "Ge", "Ge", "Ge", "Ge", "Ge", "Ge", "Ge", "Ge", "Ge", "Ge", "Ge", "Ge", "Ge", "Ge", "Ge", "Ge", "Ge", "Ge", "Ge", "Ge", "Ge", "Ge", "Ge", "Ge", "Ge", "Ge", "Ge", "Ge", "Ge", "Ge", "Ge", "Ge", "Ge", "Ge", "Ge", "Ge", "Ge", "Ge", "Ge", "Ge", "Ge", "Ge", "Ge", "Ge", "Ge", "Ge", "Ge", "Ge"], "positions_A": [[7.989, 0.002, 1.003], [0.0, 1.413, 3.009], [1.998, 2.826, 3.009], [1.998, 4.235, 1.003], [7.989, 0.005, 5.013], [0.002, 1.411, 7.018], [1.998, 2.83, 7.018], [1.995, 4.236, 5.013], [0.001, 5.651, 1.001], [7.989, 7.061, 3.009], [1.998, 8.476, 3.009], [1.998, 9.886, 1.002], [0.001, 5.654, 5.015], [0.0, 7.063, 7.019], [1.999, 8.476, 7.018], [1.995, 9.887, 5.014], [3.997, 11.299, 1.004], [3.995, 1.412, 3.006], [5.992, 2.823, 3.008], [5.992, 4.236, 1.005], [3.996, 0.002, 5.013], [3.992, 1.411, 7.021], [5.991, 2.826, 7.017], [5.996, 4.236, 5.011], [3.995, 5.648, 1.001], [3.996, 7.061, 3.006], [5.992, 8.476, 3.009], [5.992, 9.884, 1.003], [3.995, 5.65, 5.015], [3.995, 7.063, 7.021], [5.992, 8.476, 7.018], [5.995, 9.885, 5.014], [7.989, 0.002, 9.025], [0.0, 1.413, 11.03], [1.998, 2.826, 11.03], [1.998, 4.235, 9.024], [7.989, 0.005, 13.034], [0.002, 1.411, 15.04], [1.998, 2.83, 15.039], [1.995, 4.236, 13.034], [0.001, 5.651, 9.023], [7.989, 7.061, 11.03], [1.998, 8.476, 11.03], [1.998, 9.886, 9.023], [0.001, 5.654, 13.037], [0.0, 7.063, 15.04], [1.999, 8.476, 15.039], [1.995, 9.887, 13.036], [3.997, 11.299, 9.025], [3.995, 1.412, 11.027], [5.992, 2.823, 11.03], [5.992, 4.236, 9.026], [3.996, 0.002, 13.035], [3.992, 1.411, 15.043], [5.991, 2.826, 15.039], [5.996, 4.236, 13.032], [3.995, 5.648, 9.023], [3.996, 7.061, 11.027], [5.992, 8.476, 11.031], [5.992, 9.884, 9.024], [3.995, 5.65, 13.036], [3.995, 7.063, 15.043], [5.992, 8.476, 15.04], [5.995, 9.885, 13.035], [7.99, 0.0, 17.042], [7.99, 1.412, 19.039], [1.998, 2.825, 19.039], [1.998, 4.238, 17.042], [7.99, 0.0, 21.037], [7.99, 1.412, 23.034], [1.998, 2.825, 23.034], [1.998, 4.238, 21.037], [7.99, 0.0, 25.032], [7.99, 1.412, 27.03], [1.998, 2.825, 27.03], [1.998, 4.238, 25.032], [7.99, 0.0, 29.027], [7.99, 1.412, 31.025], [1.998, 2.825, 31.025], [1.998, 4.238, 29.027], [7.99, 5.65, 17.042], [7.99, 7.062, 19.039], [1.998, 8.475, 19.039], [1.998, 9.888, 17.042], [7.99, 5.65, 21.037], [7.99, 7.062, 23.034], [1.998, 8.475, 23.034], [1.998, 9.888, 21.037], [7.99, 5.65, 25.032], [7.99, 7.062, 27.03], [1.998, 8.475, 27.03], [1.998, 9.888, 25.032], [7.99, 5.65, 29.027], [7.99, 7.062, 31.025], [1.998, 8.475, 31.025], [1.998, 9.888, 29.027], [3.995, 0.0, 17.042], [3.995, 1.412, 19.039], [5.993, 2.825, 19.039], [5.993, 4.238, 17.042], [3.995, 0.0, 21.037], [3.995, 1.412, 23.034], [5.993, 2.825, 23.034], [5.993, 4.238, 21.037], [3.995, 0.0, 25.032], [3.995, 1.412, 27.03], [5.993, 2.825, 27.03], [5.993, 4.238, 25.032], [3.995, 0.0, 29.027], [3.995, 1.412, 31.025], [5.993, 2.825, 31.025], [5.993, 4.238, 29.027], [3.995, 5.65, 17.042], [3.995, 7.062, 19.039], [5.993, 8.475, 19.039], [5.993, 9.888, 17.042], [3.995, 5.65, 21.037], [3.995, 7.062, 23.034], [5.993, 8.475, 23.034], [5.993, 9.888, 21.037], [3.995, 5.65, 25.032], [3.995, 7.062, 27.03], [5.993, 8.475, 27.03], [5.993, 9.888, 25.032], [3.995, 5.65, 29.027], [3.995, 7.062, 31.025], [5.993, 8.475, 31.025], [5.993, 9.888, 29.027]]}, "superlattice_after_relaxing": {"cell_A": [[7.99, 0.0, 0.0], [0.0, 11.3, 0.0], [0.0, 0.0, 32.024]], "symbols": ["Al", "As", "Al", "As", "Al", "As", "Al", "As", "Al", "As", "Al", "As", "Al", "As", "Al", "As", "Al", "As", "Al", "As", "Ga", "As", "Ga", "As", "Al", "As", "Al", "As", "Ga", "As", "Al", "As", "Al", "As", "Al", "As", "Al", "As", "Al", "As", "Al", "As", "Al", "As", "Al", "As", "Al", "As", "Al", "As", "Al", "As", "Ga", "As", "Ga", "As", "Al", "As", "Al", "As", "Ga", "As", "Al", "As", "Ge", "Ge", "Ge", "Ge", "Ge", "Ge", "Ge", "Ge", "Ge", "Ge", "Ge", "Ge", "Ge", "Ge", "Ge", "Ge", "Ge", "Ge", "Ge", "Ge", "Ge", "Ge", "Ge", "Ge", "Ge", "Ge", "Ge", "Ge", "Ge", "Ge", "Ge", "Ge", "Ge", "Ge", "Ge", "Ge", "Ge", "Ge", "Ge", "Ge", "Ge", "Ge", "Ge", "Ge", "Ge", "Ge", "Ge", "Ge", "Ge", "Ge", "Ge", "Ge", "Ge", "Ge", "Ge", "Ge", "Ge", "Ge", "Ge", "Ge", "Ge", "Ge", "Ge", "Ge"], "positions_A": [[7.99, -0.042, 1.011], [-0.001, 1.33, 3.042], [1.998, 2.736, 3.02], [1.997, 4.18, 1.03], [7.988, -0.075, 5.036], [0.003, 1.334, 7.033], [1.997, 2.752, 7.016], [1.994, 4.158, 5.014], [-0.0, 5.609, 1.011], [7.989, 6.979, 3.042], [1.998, 8.385, 3.021], [1.997, 9.83, 1.031], [0.001, 5.574, 5.038], [0.0, 6.986, 7.033], [1.998, 8.398, 7.016], [1.994, 9.808, 5.016], [3.995, 11.256, 1.01], [3.994, 1.328, 3.037], [5.99, 2.734, 3.021], [5.992, 4.181, 1.032], [3.996, -0.077, 5.037], [3.992, 1.335, 7.037], [5.991, 2.748, 7.02], [5.996, 4.159, 5.015], [3.995, 5.607, 1.01], [3.995, 6.977, 3.038], [5.991, 8.386, 3.019], [5.992, 9.83, 1.03], [3.996, 5.571, 5.038], [3.995, 6.987, 7.036], [5.992, 8.398, 7.016], [5.995, 9.807, 5.015], [7.989, -0.078, 9.031], [-0.0, 1.334, 11.033], [1.998, 2.744, 11.012], [1.998, 4.158, 9.016], [7.987, -0.085, 13.029], [-0.005, 1.362, 15.014], [1.997, 2.783, 15.032], [1.994, 4.15, 13.004], [0.001, 5.572, 9.029], [7.99, 6.984, 11.032], [1.999, 8.395, 11.012], [1.998, 9.809, 9.014], [-0.001, 5.561, 13.026], [0.001, 7.008, 15.01], [1.998, 8.434, 15.032], [1.993, 9.804, 13.006], [3.997, 11.218, 9.031], [3.995, 1.333, 11.029], [5.991, 2.742, 11.016], [5.992, 4.16, 9.022], [3.998, -0.087, 13.032], [4.0, 1.364, 15.015], [5.992, 2.804, 15.061], [5.997, 4.149, 13.008], [3.995, 5.569, 9.028], [3.995, 6.983, 11.028], [5.991, 8.394, 11.012], [5.993, 9.807, 9.015], [3.998, 5.556, 13.028], [3.995, 7.009, 15.011], [5.993, 8.433, 15.033], [5.996, 9.8, 13.005], [7.99, 0.021, 17.079], [7.993, 1.508, 19.025], [1.998, 2.924, 19.042], [2.0, 4.258, 16.998], [7.991, 0.085, 21.022], [7.991, 1.496, 23.023], [1.998, 2.91, 23.039], [1.998, 4.322, 21.043], [7.99, 0.085, 25.023], [7.99, 1.498, 27.02], [1.998, 2.911, 27.04], [1.998, 4.321, 25.038], [7.99, 0.101, 29.023], [7.99, 1.436, 31.067], [1.997, 2.846, 30.98], [1.997, 4.337, 29.035], [7.995, 5.67, 17.079], [7.99, 7.16, 19.026], [1.998, 8.574, 19.037], [2.0, 9.914, 16.996], [7.991, 5.736, 21.022], [7.99, 7.146, 23.023], [1.998, 8.56, 23.038], [1.998, 9.97, 21.04], [7.99, 5.735, 25.022], [7.99, 7.148, 27.02], [1.998, 8.561, 27.039], [1.998, 9.972, 25.037], [7.99, 5.751, 29.023], [7.99, 7.086, 31.067], [1.997, 8.496, 30.98], [1.997, 9.987, 29.035], [3.997, 0.023, 17.078], [3.994, 1.509, 19.025], [5.993, 2.917, 19.042], [5.992, 4.266, 17.008], [3.995, 0.084, 21.021], [3.995, 1.496, 23.022], [5.993, 2.909, 23.037], [5.993, 4.322, 21.04], [3.995, 0.085, 25.023], [3.995, 1.498, 27.02], [5.993, 2.911, 27.039], [5.993, 4.321, 25.037], [3.995, 0.101, 29.024], [3.995, 1.438, 31.068], [5.993, 2.846, 30.98], [5.993, 4.337, 29.035], [3.992, 5.672, 17.077], [3.997, 7.161, 19.026], [5.993, 8.575, 19.04], [5.992, 9.912, 16.998], [3.996, 5.735, 21.022], [3.996, 7.146, 23.023], [5.993, 8.56, 23.039], [5.993, 9.972, 21.042], [3.995, 5.735, 25.023], [3.995, 7.148, 27.02], [5.993, 8.561, 27.039], [5.993, 9.972, 25.038], [3.995, 5.751, 29.024], [3.995, 7.088, 31.068], [5.993, 8.496, 30.98], [5.993, 9.987, 29.035]]}, "run_times": ["r²SCAN+rVV10 relaxation of a strained layer in VASP, 2 runs (4 to 32 atoms): 65 to 549 s each on 16 vCPUs (AMD EPYC, Intel Xeon).", "r²SCAN and HSE06 levels of a strained layer in VASP, 2 runs (4 to 32 atoms): 246 to 545 s each on 16 vCPUs (Intel Xeon).", "r²SCAN levels of a strained layer, without and with spin–orbit coupling, in VASP, 2 runs (4 to 32 atoms): 62 to 432 s each on 16 vCPUs (AMD EPYC, Intel Xeon).", "r²SCAN relaxation of the superlattice in VASP (128 atoms): 1,630 s on 60 vCPUs (AMD EPYC)."]}